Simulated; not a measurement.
{"formula": "Sr3InTi2O9", "space_group": "P-3m1", "property": "magnetocrystalline anisotropy and orbital moments", "method": {"name": "r²SCAN with spin–orbit coupling, by second variation with a local stand-in for r²SCAN's exchange–correlation kernel in the spins' response", "program": "dft", "known_error": "On 20 ferromagnetic metals in our tests, given their measured structures and orders, it had the measured easy direction for 15 and the anisotropy constant within a factor of two for 10, but another order can reverse its sign."}, "notes": ["These values belong to the calculated collinear order, which may well not be the real one, and another order would have others.", "The finest k-mesh has 1,944 points, with 112 empty bands and a smearing of 0.1 eV.", "An element's sites are numbered as they come in the structure.", "The remaining notes are on the crystal's structure and ground state.", "r²SCAN can give a metal moments that are too large, or that the real one lacks, and can choose the wrong order."], "caution": "The crystal's structure or ground state is in some doubt; see the notes after the results.", "structure": {"cell": {"a": 5.652, "c": 6.956}, "sites": [["Sr", "1a", 0, 0, 0], ["Sr", "2d", "1/3", "2/3", 0.3244], ["In", "1b", 0, 0, 0.5], ["Ti", "2d", "1/3", "2/3", 0.8314], ["O", "3e", 0.5, 0, 0], ["O", "6i", 0.1729, 0.8271, 0.68]], "relaxed_in": "r²SCAN", "starting_structure": "a calculated one from the Alexandria database"}, "values": {"anisotropy_constant_MJ_per_m3": null}, "ground_state": {"method": "r²SCAN", "program": "dft", "energy_above_hull_meV_per_atom": 78, "magnetic_order": "ferromagnetic", "kind_of_order_is_decided_in_this_method": false}, "notes_on_the_results": {"notes": ["None of the figures below is given as a value, since it is an oxide or a halide that comes out as a metal, which is often false and then spoils the anisotropy.", "Spin–orbit coupling is added to the collinear state by second variation. In r²SCAN the spin moments within atomic spheres are O1 0.16, O2 0.09 μB. The net spin moment gives μ₀M = 0.06 T.", "The easy axis comes out as c. Spins at right angles to it, along a, cost 0.0008 meV per magnetic atom more, so K = 0.0059 MJ/m³, to within about 0.0021 from the k-points and their smearing.", "Orbital moments within atomic spheres are all under 0.002 μB.", "The remaining notes are on the crystal's structure and ground state.", "The magnetic order is undecided, since the lowest states are too close to rank with confidence.", "The ground state's Fermi level lies about 0.3 eV below a gap of about 3.1 eV, with 1 hole between them for every 15 atoms. The crystal's carriers and moments are those of holes in its anions' p bands. A functional without exact exchange spreads such holes too far, and so can a hybrid on the same symmetric structure. A real crystal would probably trap them, on single anions or in bonds between two, and not be a magnetic metal."]}, "run_times": {"this_property": ["r²SCAN single point with force-theorem magnetic anisotropy, 2 runs (15 atoms, 243 k-points, spin-polarised): 37 s and 1.7 min (1,944-point k-mesh for the non-self-consistent bands) on 16 vCPUs (AMD EPYC).", "pymatgen, Ewald sums of magnetic dipoles: 1 s on 4 vCPUs (AMD EPYC).", "Together these used 37 vCPU-minutes."]}}